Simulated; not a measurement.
{"formula": "Y2Pd3Ag2", "space_group": "C2/m", "property": "plasma frequency and Fermi velocity", "method": {"name": "r²SCAN", "program": "The DFT code and BoltzTraP2 26.3.1", "known_error": "In our tests on 28 metals, its plasma frequencies missed the measured ones by 13% in the median and were mostly too high, most of all in the magnets Fe and FeSn, at 1.7 and 2.6 times the measured."}, "notes": ["BoltzTraP2 interpolated the bands from 3350 irreducible k-points. The sums over the Fermi surface are at 300 K, without spin–orbit coupling. The plasma frequency is Drude's, unscreened. All electrons are taken to have one mean free path λ, which isn't calculated. Correlations that make electrons heavier are left out."], "structure": {"cell": {"a": 9.531, "b": 4.091, "c": 6.852, "beta": 96.83}, "sites": [["Y", "4i", 0.4198, 0, 0.2494], ["Pd", "2a", 0, 0, 0], ["Pd", "4i", 0.2881, 0, 0.856], ["Ag", "4i", 0.1426, 0, 0.4233]], "relaxed_in": "r²SCAN", "starting_structure": "a calculated one from the Alexandria database"}, "values": {"plasma_frequency_eV": 3.85, "rms_fermi_velocity_1e5_m_per_s": 5.51, "resistivity_times_mean_free_path_1e-16_ohm_m2": 19.3, "lowest_plasma_frequency_eV": 3.44, "highest_plasma_frequency_eV": 4.12, "resistivity_times_mean_free_path_along_best_axis_1e-16_ohm_m2": 16.3, "resistivity_times_mean_free_path_along_worst_axis_1e-16_ohm_m2": 24.0}, "ground_state": {"method": "r²SCAN", "program": "dft", "energy_above_hull_meV_per_atom": 57, "magnetic_order": "none"}, "notes_on_the_results": {"notes": ["The plasma frequency is 4.12 eV at 2° from the normal to the bc plane, 3.95 along b and 3.44 at 2° from c, with a root mean square of 3.85. On their own k-mesh, these sums have 0.35 states per eV and atom at the Fermi level.", "The resistivity times λ is 16.3 × 10⁻¹⁶ Ω m² normal to the bc plane, 19.0 along b and 24.0 along c, with a harmonic mean of 19.3."]}, "run_times": {"this_property": ["r²SCAN single point with band energies, 9 runs (7 atoms, 360 k-points): from 10 s (bands at 164 k-points) to 19 s (bands at 1,117 k-points) on 16 vCPUs (AMD EPYC), summing to 2.2 min.", "BoltzTraP2, band interpolation and Boltzmann transport, 3 runs (7 atoms, 4 bands): from 6 s (164 irreducible k-points) to 10 s (1,214 irreducible k-points) on 4 vCPUs (AMD EPYC), summing to 22 s.", "BoltzTraP2, band interpolation and Boltzmann transport (7 atoms, 4 bands, 3,350 irreducible k-points): 24 s on 32 vCPUs (AMD EPYC).", "Together these used 50 vCPU-minutes."]}}